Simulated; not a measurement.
{"formula": "Mg4Pd5Cu", "space_group": "P4/mmm", "property": "orbital make-up of the electronic states", "method": {"name": "r²SCAN, with Löwdin's projections of the states", "program": "our DFT code", "known_error": "In our tests on 61 crystals, our DFT code and VASP agreed within 0.05 eV on a centre and 1 point on a share nine times in ten, but another choice of orbitals often changes a share by 10 to 60% of itself, and typically moves a centre by 0.1 eV, or by 0.3 for an early metal's d and 0.7 for a metal's p."}, "notes": ["Our DFT code projects the states on free atoms' orbitals, made orthogonal by Löwdin's method, and our own script averages over energy, so counts and shares are approximate.", "A shell's centre is the mean energy of the middle 80% of its filled states, over all its element's atoms, and its marks are the means around their 10% and 90% points. Its count includes its share of the bonds, so a formally empty shell has one too.", "Energies are from the Fermi level, and states are counted down to −12 eV. A shell may have gaps between its marks, so its centre is a mean and needn't be a level. Weight in a distant band can pull a mark far out, and the centre too.", "Densities of states are of both spins, and are converged to about 5%, except beside narrow peaks and in dips. Those at the Fermi level are averaged over about 0.1 eV, so beside a steep edge they take in its tail."], "caution": "Some of these results are doubtful; see the notes after them.", "values": {"filled_shells": {"Pd 4d": {"electrons_per_atom": 9.6, "centre_eV": -3.21, "lower_mark_eV": -4.6, "upper_mark_eV": -1.8}, "Cu 3d": {"electrons_per_atom": 9.8, "centre_eV": -2.23, "lower_mark_eV": -3.9, "upper_mark_eV": -1.2}}, "states_at_the_fermi_level_per_eV_per_atom": 0.29, "mean_states_per_eV_per_atom_in_ranges_from_the_fermi_level": {"−1.5 to 0 eV": 0.52, "−0.3 to 0 eV": 0.3, "0 to 0.3 eV": 0.29, "0 to 1.5 eV": 0.31}, "shares_at_the_fermi_level_percent": {"Pd 4d": 26, "Cu 3d": 4, "the rest": 70}, "states_at_the_fermi_level_per_eV_per_atom_of_its_element": {"Pd 4d": 0.15, "Cu 3d": 0.1}}, "structure": {"cell": {"a": 3.161, "c": 15.132}, "sites": [["Mg", "2g", 0, 0, 0.1029], ["Mg", "2g", 0, 0, 0.3098], ["Pd", "1c", 0.5, 0.5, 0], ["Pd", "2h", 0.5, 0.5, 0.2049], ["Pd", "2h", 0.5, 0.5, 0.4082], ["Cu", "1b", 0, 0, 0.5]], "relaxed_in": "r²SCAN", "starting_structure": "a calculated one from the Alexandria database"}, "ground_state": {"method": "r²SCAN", "program": "our DFT code", "energy_above_hull_meV_per_atom": 8, "magnetic_order": "none"}, "notes_on_the_results": {"notes": ["Within 1.5 eV of the Fermi level the density of states, per eV and atom and averaged over about 0.1 eV, is highest (1.33) at −1.45 eV. Within 1.5 eV of the Fermi level it is lowest (0.21) at −0.50 eV.", "The rest of the states lies in shells that aren't named, such as most elements' outer s, or in no orbital, as between the atoms. At the Fermi level it is so large that the named shells are a poor description. Most metals' empty p shells aren't projected on, so their neighbours' counts and shares take in part of that weight."]}, "run_times": {"this_property": ["Our DFT code, r²SCAN single point with density of states (10 atoms, 363 k-points, 2,205-point k-mesh for the density of states): 19 s on 16 vCPUs (AMD EPYC)."]}}